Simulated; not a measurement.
{"series": "Ions by the loss of Cl from MoCl4X, in the gas", "what_changes": "the ligand X", "about": "These values are gathered from the members' own records, and the series may have further members that aren't given here. A pair of members is compared in the methods that have both. The methods disagree on it if two put it in opposite orders, each by more than any stated margin, and it's otherwise too close to tell if one is within that margin. Signs are counted likewise. A percentage is null where the mean size is within the margin. Agreement between methods doesn't show that they're right.", "quantities": [{"quantity": "the threshold at 0 K of dissociative attachment, with the electron on what is lost, in eV", "methods_and_checks": ["A threshold is the least energy that an electron has to bring for the parts at rest, with no barrier or resonance calculated, and a negative one means that the step gives out energy. Single points in PySCF, in a triple-zeta basis with diffuse functions (quadruple zeta for CCSD(T)), on ωB97X-D3(BJ) structures, with a shared spin–orbit shift and, unless the value is vertical, zero-point energy. A member may never have been made. Each ion has the lowest form that any start reached. Other isomers weren't searched for, and may lie lower. Thresholds of attachment aren't checked against measurements."], "members": [{"member": "e⁻ + MoHCl4 → MoHCl3 + Cl⁻ (X = H)", "ωB97M-V": -1.4, "PBE0-D3(BJ)": -1.18, "r²SCAN-D4": -1.05, "B2GP-PLYP-D3(BJ)": -1.11, "CCSD(T)": -1.25}, {"member": "e⁻ + MoMeCl4 → MoMeCl3 + Cl⁻ (X = Me)", "ωB97M-V": -1.59, "PBE0-D3(BJ)": -1.4, "r²SCAN-D4": -1.26, "B2GP-PLYP-D3(BJ)": -1.27, "CCSD(T)": -1.38}, {"member": "e⁻ + MoEtCl4 → MoEtCl3 + Cl⁻ (X = Et)", "ωB97M-V": -1.53, "PBE0-D3(BJ)": -1.36, "r²SCAN-D4": -1.24, "B2GP-PLYP-D3(BJ)": -1.24, "CCSD(T)": -1.32}, {"member": "e⁻ + MoFCl4 → MoFCl3 + Cl⁻ (X = F)", "ωB97M-V": -1.66, "PBE0-D3(BJ)": -1.43, "r²SCAN-D4": -1.2, "B2GP-PLYP-D3(BJ)": -1.3, "CCSD(T)": -1.44}, {"member": "e⁻ + MoCl5 → MoCl4 + Cl⁻ (X = Cl)", "ωB97M-V": -1.91, "PBE0-D3(BJ)": -1.67, "r²SCAN-D4": -1.49, "B2GP-PLYP-D3(BJ)": -1.49, "CCSD(T)": -1.67}, {"member": "e⁻ + MoCl4Br → MoCl3Br + Cl⁻ (X = Br)", "ωB97M-V": -1.9, "PBE0-D3(BJ)": -1.66, "r²SCAN-D4": -1.49, "B2GP-PLYP-D3(BJ)": -1.47, "CCSD(T)": -1.66}, {"member": "e⁻ + MoCl4I → MoCl3I + Cl⁻ (X = I)", "ωB97M-V": -1.85, "PBE0-D3(BJ)": -1.6, "r²SCAN-D4": -1.45, "B2GP-PLYP-D3(BJ)": -1.4, "CCSD(T)": -1.62}, {"member": "e⁻ + MoCl4(NH2) → MoCl3(NH2) + Cl⁻ (X = NH2, amido)", "ωB97M-V": -1.26, "PBE0-D3(BJ)": -1.02, "r²SCAN-D4": -0.83, "B2GP-PLYP-D3(BJ)": -0.87, "CCSD(T)": -1.01}, {"member": "e⁻ + MoCl4(NMe2) → MoCl3(NMe2) + Cl⁻ (X = NMe2, dimethylamido)", "note": "In the reference determinant of B2GP-PLYP-D3(BJ), MoCl4(NMe2) is a mixture of spins (⟨S²⟩ is 1.00, against 0.75 for a pure doublet), which makes B2GP-PLYP-D3(BJ) less sure.", "ωB97M-V": -1.41, "PBE0-D3(BJ)": -1.19, "r²SCAN-D4": -0.99, "B2GP-PLYP-D3(BJ)": -1.22}, {"member": "e⁻ + MoCl4(NEtMe) → MoCl3(NEtMe) + Cl⁻ (X = NEtMe, ethylmethylamido)", "ωB97M-V": -1.38, "PBE0-D3(BJ)": -1.18, "r²SCAN-D4": -1.01, "B2GP-PLYP-D3(BJ)": -1.03}, {"member": "e⁻ + MoCl4(NEt2) → MoCl3(NEt2) + Cl⁻ (X = NEt2, diethylamido)", "ωB97M-V": -1.36, "PBE0-D3(BJ)": -1.15, "r²SCAN-D4": -0.99, "B2GP-PLYP-D3(BJ)": -1.01}, {"member": "e⁻ + MoCl4(OH) → MoCl3(OH) + Cl⁻ (X = OH, hydroxo)", "ωB97M-V": -1.51, "PBE0-D3(BJ)": -1.29, "r²SCAN-D4": -1.08, "B2GP-PLYP-D3(BJ)": -1.16, "CCSD(T)": -1.3}, {"member": "e⁻ + MoCl4(OMe) → MoCl3(OMe) + Cl⁻ (X = OMe, methoxo)", "ωB97M-V": -1.35, "PBE0-D3(BJ)": -1.14, "r²SCAN-D4": -0.96, "B2GP-PLYP-D3(BJ)": -0.98, "CCSD(T)": -1.12}, {"member": "e⁻ + MoCl4(OEt) → MoCl3(OEt) + Cl⁻ (X = OEt, ethoxo)", "ωB97M-V": -1.31, "PBE0-D3(BJ)": -1.12, "r²SCAN-D4": -0.95, "B2GP-PLYP-D3(BJ)": -0.95}, {"member": "e⁻ + MoCl4(OiPr) → MoCl3(OiPr) + Cl⁻ (X = OiPr, isopropoxo)", "ωB97M-V": -1.3, "PBE0-D3(BJ)": -1.11, "r²SCAN-D4": -0.94, "B2GP-PLYP-D3(BJ)": -0.92}, {"member": "e⁻ + MoCl4(OtBu) → MoCl3(OtBu) + Cl⁻ (X = OtBu, tert-butoxo)", "ωB97M-V": -1.28, "PBE0-D3(BJ)": -1.11, "r²SCAN-D4": -0.97, "B2GP-PLYP-D3(BJ)": -0.92}], "agreement": {"margin": 0.05, "all methods": {"on_each_member's_sign": {"agree": 16, "disagree": 0}, "on_each_pair's_order": {"agree": 83, "disagree": 3, "too_close_to_tell": 34}}, "PBE0-D3(BJ) against ωB97M-V": {"on_each_member's_sign": {"agree": 16, "disagree": 0}, "on_each_pair's_order": {"agree": 93, "disagree": 0, "too_close_to_tell": 27}, "mean_difference": 0.212, "mean_absolute_difference_as_percent_of_the_mean_size": 14.1, "mean_absolute_difference_in_changes_between_members_as_percent_of_their_mean_size": 11.8}, "r²SCAN-D4 against ωB97M-V": {"on_each_member's_sign": {"agree": 16, "disagree": 0}, "on_each_pair's_order": {"agree": 86, "disagree": 1, "too_close_to_tell": 33}, "mean_difference": 0.381, "mean_absolute_difference_as_percent_of_the_mean_size": 25.4, "mean_absolute_difference_in_changes_between_members_as_percent_of_their_mean_size": 22.1}, "B2GP-PLYP-D3(BJ) against ωB97M-V": {"on_each_member's_sign": {"agree": 16, "disagree": 0}, "on_each_pair's_order": {"agree": 93, "disagree": 1, "too_close_to_tell": 26}, "mean_difference": 0.354, "mean_absolute_difference_as_percent_of_the_mean_size": 23.6, "mean_absolute_difference_in_changes_between_members_as_percent_of_their_mean_size": 27.1}, "CCSD(T) against ωB97M-V": {"on_each_member's_sign": {"agree": 10, "disagree": 0}, "on_each_pair's_order": {"agree": 39, "disagree": 0, "too_close_to_tell": 6}, "mean_difference": 0.219, "mean_absolute_difference_as_percent_of_the_mean_size": 13.7, "mean_absolute_difference_in_changes_between_members_as_percent_of_their_mean_size": 10.7}}}, {"quantity": "the threshold at 0 K of dissociative ionisation, in eV", "methods_and_checks": ["A threshold is the least energy that an electron has to bring for the parts at rest, with no barrier or resonance calculated, and a negative one means that the step gives out energy. Single points in PySCF, in a triple-zeta basis with diffuse functions (quadruple zeta for CCSD(T)), on ωB97X-D3(BJ) structures, with a shared spin–orbit shift and, unless the value is vertical, zero-point energy. A member may never have been made. Each ion has the lowest form that any start reached. Other isomers weren't searched for, and may lie lower. The check that follows covers only the members that are marked as within it. On 16 measured thresholds of dissociative ionisation (of halomethanes, three hydrides and three carbonyls), ωB97M-V is off by a mean of 0.25 eV (2.1%), which passes the limit of 3% that was set beforehand, as do its trends."], "members": [{"member": "e⁻ + MoHCl4 → MoHCl3⁺ + Cl + 2 e⁻ (X = H)", "ωB97M-V": 11.21, "PBE0-D3(BJ)": 11.25, "r²SCAN-D4": 11.27, "B2GP-PLYP-D3(BJ)": 11.15, "CCSD(T)": 11.16}, {"member": "e⁻ + MoMeCl4 → MoMeCl3⁺ + Cl + 2 e⁻ (X = Me)", "ωB97M-V": 10.53, "PBE0-D3(BJ)": 10.52, "r²SCAN-D4": 10.55, "B2GP-PLYP-D3(BJ)": 10.52, "CCSD(T)": 10.57}, {"member": "e⁻ + MoEtCl4 → MoEtCl3⁺ (rearranged) + Cl + 2 e⁻ (X = Et)", "note": "MoEtCl3⁺ has 1 new Mo–H contact at a bonding distance (2.12 Å). So this value isn't comparable with an intact ion's.", "ωB97M-V": 10.29, "PBE0-D3(BJ)": 10.26, "r²SCAN-D4": 10.3, "B2GP-PLYP-D3(BJ)": 10.27, "CCSD(T)": 10.34}, {"member": "e⁻ + MoFCl4 → MoFCl3⁺ + Cl + 2 e⁻ (X = F)", "ωB97M-V": 11.04, "PBE0-D3(BJ)": 11.05, "r²SCAN-D4": 11.11, "B2GP-PLYP-D3(BJ)": 11.0, "CCSD(T)": 11.03}, {"member": "e⁻ + MoCl5 → MoCl4⁺ + Cl + 2 e⁻ (X = Cl)", "ωB97M-V": 10.65, "PBE0-D3(BJ)": 10.66, "r²SCAN-D4": 10.69, "B2GP-PLYP-D3(BJ)": 10.62, "CCSD(T)": 10.65}, {"member": "e⁻ + MoCl4Br → MoCl3Br⁺ + Cl + 2 e⁻ (X = Br)", "ωB97M-V": 10.56, "PBE0-D3(BJ)": 10.55, "r²SCAN-D4": 10.57, "B2GP-PLYP-D3(BJ)": 10.5, "CCSD(T)": 10.53}, {"member": "e⁻ + MoCl4I → MoCl3I⁺ + Cl + 2 e⁻ (X = I)", "ωB97M-V": 10.44, "PBE0-D3(BJ)": 10.41, "r²SCAN-D4": 10.43, "B2GP-PLYP-D3(BJ)": 10.32, "CCSD(T)": 10.35}, {"member": "e⁻ + MoCl4(NH2) → MoCl3(NH2)⁺ + Cl + 2 e⁻ (X = NH2, amido)", "ωB97M-V": 10.48, "PBE0-D3(BJ)": 10.47, "r²SCAN-D4": 10.53, "B2GP-PLYP-D3(BJ)": 10.46, "CCSD(T)": 10.48}, {"member": "e⁻ + MoCl4(NMe2) → MoCl3(NMe2)⁺ + Cl + 2 e⁻ (X = NMe2, dimethylamido)", "note": "In the reference determinant of B2GP-PLYP-D3(BJ), MoCl4(NMe2) is a mixture of spins (⟨S²⟩ is 1.00, against 0.75 for a pure doublet), which makes B2GP-PLYP-D3(BJ) less sure. In the reference determinant of B2GP-PLYP-D3(BJ), MoCl3(NMe2)⁺ is a mixture of spins (⟨S²⟩ is 1.00, against 0.75 for a pure doublet), which makes B2GP-PLYP-D3(BJ) less sure.", "ωB97M-V": 9.81, "PBE0-D3(BJ)": 9.77, "r²SCAN-D4": 9.83, "B2GP-PLYP-D3(BJ)": 9.77}, {"member": "e⁻ + MoCl4(NEtMe) → MoCl3(NEtMe)⁺ + Cl + 2 e⁻ (X = NEtMe, ethylmethylamido)", "note": "In the reference determinant of B2GP-PLYP-D3(BJ), MoCl3(NEtMe)⁺ is a mixture of spins (⟨S²⟩ is 0.99, against 0.75 for a pure doublet), which makes B2GP-PLYP-D3(BJ) less sure.", "ωB97M-V": 9.8, "PBE0-D3(BJ)": 9.72, "r²SCAN-D4": 9.74, "B2GP-PLYP-D3(BJ)": 9.9}, {"member": "e⁻ + MoCl4(NEt2) → MoCl3(NEt2)⁺ + Cl + 2 e⁻ (X = NEt2, diethylamido)", "note": "In the reference determinant of B2GP-PLYP-D3(BJ), MoCl3(NEt2)⁺ is a mixture of spins (⟨S²⟩ is 1.02, against 0.75 for a pure doublet), which makes B2GP-PLYP-D3(BJ) less sure.", "ωB97M-V": 9.76, "PBE0-D3(BJ)": 9.69, "r²SCAN-D4": 9.7, "B2GP-PLYP-D3(BJ)": 9.89}, {"member": "e⁻ + MoCl4(OMe) → MoCl3(OMe)⁺ + Cl + 2 e⁻ (X = OMe, methoxo)", "ωB97M-V": 10.44, "PBE0-D3(BJ)": 10.42, "r²SCAN-D4": 10.44, "B2GP-PLYP-D3(BJ)": 10.37, "CCSD(T)": 10.42}, {"member": "e⁻ + MoCl4(OEt) → MoCl3(OEt)⁺ + Cl + 2 e⁻ (X = OEt, ethoxo)", "ωB97M-V": 10.35, "PBE0-D3(BJ)": 10.32, "r²SCAN-D4": 10.35, "B2GP-PLYP-D3(BJ)": 10.28}, {"member": "e⁻ + MoCl4(OiPr) → MoCl3(OiPr)⁺ + Cl + 2 e⁻ (X = OiPr, isopropoxo)", "ωB97M-V": 10.27, "PBE0-D3(BJ)": 10.24, "r²SCAN-D4": 10.26, "B2GP-PLYP-D3(BJ)": 10.19}, {"member": "e⁻ + MoCl4(OtBu) → MoCl3(OtBu)⁺ + Cl + 2 e⁻ (X = OtBu, tert-butoxo)", "ωB97M-V": 10.19, "PBE0-D3(BJ)": 10.14, "r²SCAN-D4": 10.13, "B2GP-PLYP-D3(BJ)": 10.09}], "agreement": {"margin": 0.05, "all methods": {"on_each_member's_sign": {"agree": 15, "disagree": 0}, "on_each_pair's_order": {"agree": 92, "disagree": 2, "too_close_to_tell": 11}}, "PBE0-D3(BJ) against ωB97M-V": {"on_each_member's_sign": {"agree": 15, "disagree": 0}, "on_each_pair's_order": {"agree": 96, "disagree": 0, "too_close_to_tell": 9}, "mean_difference": -0.0233, "mean_absolute_difference_as_percent_of_the_mean_size": 0.3, "mean_absolute_difference_in_changes_between_members_as_percent_of_their_mean_size": 7.5}, "r²SCAN-D4 against ωB97M-V": {"on_each_member's_sign": {"agree": 15, "disagree": 0}, "on_each_pair's_order": {"agree": 94, "disagree": 0, "too_close_to_tell": 11}, "mean_difference": 0.00533, "mean_absolute_difference_as_percent_of_the_mean_size": 0.3, "mean_absolute_difference_in_changes_between_members_as_percent_of_their_mean_size": 10.3}, "B2GP-PLYP-D3(BJ) against ωB97M-V": {"on_each_member's_sign": {"agree": 15, "disagree": 0}, "on_each_pair's_order": {"agree": 92, "disagree": 0, "too_close_to_tell": 13}, "mean_difference": -0.0327, "mean_absolute_difference_as_percent_of_the_mean_size": 0.6, "mean_absolute_difference_in_changes_between_members_as_percent_of_their_mean_size": 15.2}, "CCSD(T) against ωB97M-V": {"on_each_member's_sign": {"agree": 9, "disagree": 0}, "on_each_pair's_order": {"agree": 29, "disagree": 0, "too_close_to_tell": 7}, "mean_difference": -0.0122, "mean_absolute_difference_as_percent_of_the_mean_size": 0.3, "mean_absolute_difference_in_changes_between_members_as_percent_of_their_mean_size": 15.2}}}, {"quantity": "the threshold at 0 K of dissociative attachment, with the electron on what remains, in eV", "methods_and_checks": ["A threshold is the least energy that an electron has to bring for the parts at rest, with no barrier or resonance calculated, and a negative one means that the step gives out energy. Single points in PySCF, in a triple-zeta basis with diffuse functions (quadruple zeta for CCSD(T)), on ωB97X-D3(BJ) structures, with a shared spin–orbit shift and, unless the value is vertical, zero-point energy. A member may never have been made. Each ion has the lowest form that any start reached. Other isomers weren't searched for, and may lie lower. Thresholds of attachment aren't checked against measurements."], "members": [{"member": "e⁻ + MoHCl4 → MoHCl3⁻ + Cl (X = H)", "note": "CCSD(T) is unsure, since its triples move it by 0.70 eV for this value.", "ωB97M-V": -0.39, "PBE0-D3(BJ)": -0.07, "r²SCAN-D4": 0.23, "B2GP-PLYP-D3(BJ)": 0.02, "CCSD(T)": -0.21}, {"member": "e⁻ + MoMeCl4 → MoMeCl3⁻ + Cl (X = Me)", "note": "CCSD(T) is unsure, since its triples move it by 0.75 eV for this value.", "ωB97M-V": -0.44, "PBE0-D3(BJ)": -0.13, "r²SCAN-D4": 0.19, "B2GP-PLYP-D3(BJ)": 0.0, "CCSD(T)": -0.24}, {"member": "e⁻ + MoEtCl4 → MoEtCl3⁻ + Cl (X = Et)", "note": "CCSD(T) is unsure, since its triples move it by 0.76 eV for this value.", "ωB97M-V": -0.35, "PBE0-D3(BJ)": -0.05, "r²SCAN-D4": 0.25, "B2GP-PLYP-D3(BJ)": 0.08, "CCSD(T)": -0.14}, {"member": "e⁻ + MoFCl4 → MoFCl3⁻ + Cl (X = F)", "note": "CCSD(T) is unsure, since its triples move it by 0.87 eV for this value.", "ωB97M-V": -0.84, "PBE0-D3(BJ)": -0.46, "r²SCAN-D4": -0.03, "B2GP-PLYP-D3(BJ)": -0.35, "CCSD(T)": -0.62}, {"member": "e⁻ + MoCl5 → MoCl4⁻ + Cl (X = Cl)", "note": "CCSD(T) is unsure, since its triples move it by 0.87 eV for this value.", "ωB97M-V": -1.24, "PBE0-D3(BJ)": -0.84, "r²SCAN-D4": -0.43, "B2GP-PLYP-D3(BJ)": -0.65, "CCSD(T)": -0.98}, {"member": "e⁻ + MoCl4Br → MoCl3Br⁻ + Cl (X = Br)", "note": "CCSD(T) is unsure, since its triples move it by 0.90 eV for this value.", "ωB97M-V": -1.27, "PBE0-D3(BJ)": -0.85, "r²SCAN-D4": -0.47, "B2GP-PLYP-D3(BJ)": -0.62, "CCSD(T)": -0.98}, {"member": "e⁻ + MoCl4I → MoCl3I⁻ + Cl (X = I)", "note": "CCSD(T) is unsure, since its triples move it by 0.91 eV for this value.", "ωB97M-V": -1.29, "PBE0-D3(BJ)": -0.86, "r²SCAN-D4": -0.49, "B2GP-PLYP-D3(BJ)": -0.57, "CCSD(T)": -0.97}, {"member": "e⁻ + MoCl4(NH2) → MoCl3(NH2)⁻ + Cl (X = NH2, amido)", "note": "CCSD(T) is unsure, since its triples move it by 0.79 eV for this value.", "ωB97M-V": -0.18, "PBE0-D3(BJ)": 0.2, "r²SCAN-D4": 0.56, "B2GP-PLYP-D3(BJ)": 0.34, "CCSD(T)": 0.06}, {"member": "e⁻ + MoCl4(NMe2) → MoCl3(NMe2)⁻ + Cl (X = NMe2, dimethylamido)", "note": "ωB97M-V lies 0.36 eV outside the other functionals' range for this value, so the main value is unsure. In smaller compounds of transition metals where it did so, CCSD(T) usually lay towards the others. In the reference determinant of B2GP-PLYP-D3(BJ), MoCl4(NMe2) is a mixture of spins (⟨S²⟩ is 1.00, against 0.75 for a pure doublet), which makes B2GP-PLYP-D3(BJ) less sure.", "ωB97M-V": -0.1, "PBE0-D3(BJ)": 0.26, "r²SCAN-D4": 0.64, "B2GP-PLYP-D3(BJ)": 0.28}, {"member": "e⁻ + MoCl4(NEtMe) → MoCl3(NEtMe)⁻ + Cl (X = NEtMe, ethylmethylamido)", "note": "ωB97M-V lies 0.33 eV outside the other functionals' range for this value, so the main value is unsure. In smaller compounds of transition metals where it did so, CCSD(T) usually lay towards the others.", "ωB97M-V": -0.03, "PBE0-D3(BJ)": 0.31, "r²SCAN-D4": 0.63, "B2GP-PLYP-D3(BJ)": 0.51}, {"member": "e⁻ + MoCl4(NEt2) → MoCl3(NEt2)⁻ + Cl (X = NEt2, diethylamido)", "note": "ωB97M-V lies 0.35 eV outside the other functionals' range for this value, so the main value is unsure. In smaller compounds of transition metals where it did so, CCSD(T) usually lay towards the others.", "ωB97M-V": -0.01, "PBE0-D3(BJ)": 0.33, "r²SCAN-D4": 0.65, "B2GP-PLYP-D3(BJ)": 0.53}, {"member": "e⁻ + MoCl4(OMe) → MoCl3(OMe)⁻ + Cl (X = OMe, methoxo)", "note": "CCSD(T) is unsure, since its triples move it by 0.80 eV for this value.", "ωB97M-V": -0.25, "PBE0-D3(BJ)": 0.1, "r²SCAN-D4": 0.45, "B2GP-PLYP-D3(BJ)": 0.29, "CCSD(T)": 0.0}, {"member": "e⁻ + MoCl4(OEt) → MoCl3(OEt)⁻ + Cl (X = OEt, ethoxo)", "note": "ωB97M-V lies 0.34 eV outside the other functionals' range for this value, so the main value is unsure. In smaller compounds of transition metals where it did so, CCSD(T) usually lay towards the others.", "ωB97M-V": -0.22, "PBE0-D3(BJ)": 0.12, "r²SCAN-D4": 0.48, "B2GP-PLYP-D3(BJ)": 0.32}, {"member": "e⁻ + MoCl4(OiPr) → MoCl3(OiPr)⁻ + Cl (X = OiPr, isopropoxo)", "note": "ωB97M-V lies 0.34 eV outside the other functionals' range for this value, so the main value is unsure. In smaller compounds of transition metals where it did so, CCSD(T) usually lay towards the others.", "ωB97M-V": -0.18, "PBE0-D3(BJ)": 0.17, "r²SCAN-D4": 0.52, "B2GP-PLYP-D3(BJ)": 0.38}, {"member": "e⁻ + MoCl4(OtBu) → MoCl3(OtBu)⁻ + Cl (X = OtBu, tert-butoxo)", "note": "ωB97M-V lies 0.33 eV outside the other functionals' range for this value, so the main value is unsure. In smaller compounds of transition metals where it did so, CCSD(T) usually lay towards the others.", "ωB97M-V": -0.07, "PBE0-D3(BJ)": 0.25, "r²SCAN-D4": 0.59, "B2GP-PLYP-D3(BJ)": 0.48}], "agreement": {"margin": 0.05, "all methods": {"on_each_member's_sign": {"agree": 3, "disagree": 9, "too_close_to_tell": 3}, "on_each_pair's_order": {"agree": 84, "disagree": 3, "too_close_to_tell": 18}}, "PBE0-D3(BJ) against ωB97M-V": {"on_each_member's_sign": {"agree": 6, "disagree": 6, "too_close_to_tell": 3}, "on_each_pair's_order": {"agree": 91, "disagree": 0, "too_close_to_tell": 14}, "mean_difference": 0.356, "mean_absolute_difference_as_percent_of_the_mean_size": 77.8, "mean_absolute_difference_in_changes_between_members_as_percent_of_their_mean_size": 9.0}, "r²SCAN-D4 against ωB97M-V": {"on_each_member's_sign": {"agree": 3, "disagree": 9, "too_close_to_tell": 3}, "on_each_pair's_order": {"agree": 90, "disagree": 0, "too_close_to_tell": 15}, "mean_difference": 0.709, "mean_absolute_difference_as_percent_of_the_mean_size": 155.0, "mean_absolute_difference_in_changes_between_members_as_percent_of_their_mean_size": 16.7}, "B2GP-PLYP-D3(BJ) against ωB97M-V": {"on_each_member's_sign": {"agree": 4, "disagree": 7, "too_close_to_tell": 4}, "on_each_pair's_order": {"agree": 87, "disagree": 2, "too_close_to_tell": 16}, "mean_difference": 0.527, "mean_absolute_difference_as_percent_of_the_mean_size": 115.2, "mean_absolute_difference_in_changes_between_members_as_percent_of_their_mean_size": 20.0}, "CCSD(T) against ωB97M-V": {"on_each_member's_sign": {"agree": 7, "disagree": 1, "too_close_to_tell": 1}, "on_each_pair's_order": {"agree": 31, "disagree": 0, "too_close_to_tell": 5}, "mean_difference": 0.241, "mean_absolute_difference_as_percent_of_the_mean_size": 34.7, "mean_absolute_difference_in_changes_between_members_as_percent_of_their_mean_size": 9.9}}}]}